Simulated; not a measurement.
{"formula": "NdGdZn2As2O2", "space_group": "P4mm", "property": "refractive index and optical absorption", "method": {"name": "r²SCAN by independent particles, moved to HSE06's gap, without excitons, local fields, phonons or spin–orbit coupling", "program": "our DFT code", "known_error": "We have no test on magnets or with 4f electrons held in the core, and in our tests on 54 other crystals with direct gaps over 1.2 eV, it missed the refractive index measured below the gap by 3% on average."}, "notes": ["In a magnet one shift for all transitions is crude, and those within an ion's own shell, which colour many such crystals, are missing. The 4f electrons of Nd are held in the core, so every transition from or to them is missing, and the real crystal can absorb light below these onsets. r²SCAN misplaces the f levels of Gd, so the transitions from or to them are unreliable.", "Spin–orbit coupling, which is left out, may lower the onsets.", "The onsets share the error of HSE06's gap. In our tests on six semiconductors with 4f electrons in the core, HSE06's gap was narrower than the measured one, mostly an edge of absorption, by 0.35 eV on average and by up to 0.6.", "The remaining notes are on the crystal's structure and ground state.", "Nd is calculated as trivalent, with its 4f electrons held in the core, so their moment and levels are left out. Its PAW file is pslibrary's, regenerated with an added f projector that was set by agreement with VASP.", "The gap in r²SCAN is typically 20 to 30% too narrow, by our tests.", "r²SCAN can choose the wrong magnetic order, or give one to a crystal that really has none."], "caution": "Some of these results are doubtful; see the notes after them.", "structure": {"cell": {"a": 4.003, "c": 8.984}, "sites": [["Nd", "1a", 0, 0, 0], ["Gd", "1b", 0.5, 0.5, 0.2568], ["Zn", "2c", 0.5, 0, 0.6297], ["As", "1a", 0, 0, 0.4555], ["As", "1b", 0.5, 0.5, 0.8061], ["O", "2c", 0.5, 0, 0.1355]], "relaxed_in": "r²SCAN", "starting_structure": "a calculated one from the Open Quantum Materials Database"}, "values": {"refractive_index_at_long_wavelengths": 2.97, "electronic_permittivity": 8.84, "refractive_index_at_589_nm": 3.3, "refractive_index_at_589_nm_by_polarisation": {"across c": 3.4, "along c": 3.11}, "birefringence_at_long_wavelengths": 0.174, "birefringence_at_589_nm": 0.292, "abbe_number": null, "onset_of_direct_absorption_at_1_per_μm_eV": 2.62, "onset_above_band_gap_eV": 0.9, "onset_of_direct_absorption_at_10_per_μm_eV": 3.06, "direct_absorption_at_589_nm_per_μm": 0.21, "efficiency_of_an_ideal_solar_cell_0.5_μm_thick_by_direct_absorption_percent": 10.0}, "ground_state": {"method": "r²SCAN", "program": "our DFT code", "energy_above_hull_meV_per_atom": 1, "magnetic_order_without_the_4f_moments_of_Nd": "antiferromagnetic"}, "notes_on_the_results": {"notes": ["Every transition is moved up by 0.42 eV, which makes the least direct gap 1.72 eV, as in HSE06. That is also its band gap.", "The transition across r²SCAN's least direct gap is forbidden or nearly so: its Kane energy 2|p|²/m is under 0.01 eV. The first transition at that point whose mean Kane energy is 1 eV or more lies 0.93 eV higher.", "Direct absorption that is under 1 per μm, but can still matter in a thick piece, begins at the least direct gap of 1.72 eV.", "Some polarisation reaches 1 per μm at 2.57 eV, and at 2.80 eV all of them do, a spread of 0.23 eV. By axis, it is first reached at 2.57 eV across c and 2.80 eV along c.", "Up to 9 eV, the mean ε₂, smoothed by 0.1 eV, has a peak of 18 at 4.8 eV.", "Light of 589 nm lies above the direct gap, so the index there is the real part of a complex one, which we haven't tested and which can change fast with the wavelength. The mean index rises by 0.3419 from 656 to 486 nm, for an Abbe number of 6.7, which doesn't count, since the crystal absorbs at or near those wavelengths.", "Sunlight (AM1.5G) offers 21.9 mA/cm² above the band gap of 1.72 eV, of which a film 500 nm thick on a mirror, with no reflection at its front, absorbs 7.8. With only the radiative loss of a perfect absorber with that gap, a film's efficiency would be 10.0%."]}, "run_times": {"this_property": ["Our DFT code, HSE06 single point, 2 runs (16 atoms, 32 k-points, spin-polarised): 3.2 to 3.3 min each on 16 vCPUs (Intel Xeon).", "Our DFT code, PBEsol+U single point (16 atoms, 8 k-points, spin-polarised): 18 s on 4 vCPUs (Intel Xeon).", "Our DFT code, r²SCAN single point with independent-particle optics (16 atoms, 150 k-points, 75-point k-mesh for the optics, 187 bands, k·p interpolation between the k-points, spin-polarised): 7.2 min on 4 vCPUs (Intel Xeon).", "Our DFT code, r²SCAN single point with independent-particle optics (16 atoms, 150 k-points, 1 k-point for the optics, 57 empty bands, spin-polarised): 5.7 min on 4 vCPUs (Intel Xeon).", "Together these used 2.6 vCPU-hours."]}}